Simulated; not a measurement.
{"material": "amorphous Ti₇₁Nb₂₉ oxide", "nominal_atomic_percent": {"Nb": 9.22, "O": 68.2, "Ti": 22.58}, "how_its_cells_were_made": "The learned potential PET-MAD-S 1.6 cooled 6 melts of about 101 atoms (starting temperature 3400 to 3700 K) at 74 to 81 K/ps, with its pressure corrected to DFT's, to 45% of their starting temperature, and then to 300 K in a few ps. VASP, in r²SCAN+rVV10 without spin, then relaxed each glass's atoms and volume at 0 K. Springs kept the hot anions from pairing. So fast a quench leaves more disorder than a real glass has, and the composition may really crystallise or unmix.", "cell": "Number 5 of 6. One cell's values scatter about the glass's.", "atoms_in_the_cell": {"Nb": 8, "O": 66, "Ti": 23}, "structure": {"method": "A learned potential's quench, last relaxed in r²SCAN+rVV10 by our DFT code.", "cubic_cell_side_angstrom": 10.609, "positions_angstrom": {"Nb": [[5.34, 9.81, 0.53], [3.58, 0.51, 8.15], [0.23, 6.68, 3.82], [10.4, 0.64, 1.76], [6.96, 5.82, 1.2], [7.25, 0.54, 3.31], [0.13, 9.06, 6.31], [4.14, 8.3, 5.92]], "O": [[4.93, 7.85, 7.74], [3.44, 5.08, 3.16], [9.23, 5.73, 4.75], [7.75, 4.6, 2.43], [5.37, 8.05, 10.16], [5.39, 6.54, 1.93], [6.34, 10.06, 2.09], [2.98, 9.35, 9.39], [7.38, 0.97, 5.35], [3.34, 0.32, 3.89], [0.09, 2.35, 1.08], [7.27, 9.64, 10.38], [3.93, 9.06, 1.67], [1.6, 10.51, 0.99], [4.38, 0.78, 0.81], [7.18, 9.87, 7.77], [5.78, 1.78, 3.63], [1.76, 7.25, 2.63], [1.54, 4.69, 1.09], [9.03, 3.53, 9.99], [6.64, 6.12, 5.77], [3.63, 9.94, 6.75], [5.39, 1.39, 7.03], [3.7, 2.55, 8.76], [6.38, 2.45, 9.52], [8.69, 8.16, 6.32], [10.22, 6.16, 2.14], [8.59, 1.35, 2.37], [10.5, 8.34, 4.47], [1.18, 10.42, 5.76], [4.5, 3.61, 5.39], [8.08, 2.14, 7.68], [7.16, 3.65, 5.2], [1.2, 3.41, 9.27], [9.51, 9.48, 1.95], [10.0, 10.52, 10.36], [7.06, 6.74, 8.08], [4.35, 5.62, 8.96], [0.16, 2.32, 6.87], [8.82, 7.96, 9.2], [6.82, 4.96, 10.16], [2.05, 8.06, 6.14], [9.41, 10.55, 6.29], [10.54, 5.78, 10.1], [3.99, 7.85, 4.07], [8.02, 7.26, 0.99], [9.48, 2.74, 4.57], [4.47, 4.01, 0.57], [7.97, 9.55, 4.04], [1.44, 5.75, 4.89], [2.78, 2.25, 2.05], [0.42, 9.07, 8.21], [2.0, 6.85, 8.61], [0.47, 8.15, 0.0], [0.78, 0.75, 3.33], [5.2, 0.03, 9.19], [1.98, 3.01, 4.46], [2.18, 4.43, 6.85], [1.75, 0.85, 8.77], [3.84, 6.27, 6.22], [10.58, 6.76, 7.09], [5.98, 4.21, 7.78], [2.98, 6.85, 0.49], [8.68, 4.84, 7.52], [5.83, 9.07, 5.57], [2.79, 1.64, 6.57]], "Ti": [[3.05, 0.46, 2.03], [4.91, 3.74, 9.4], [3.75, 7.3, 2.4], [10.48, 7.23, 8.96], [6.77, 8.39, 8.82], [5.49, 5.91, 7.25], [7.79, 3.83, 8.78], [0.13, 3.82, 10.56], [2.95, 4.4, 4.89], [5.83, 2.4, 5.34], [1.75, 2.81, 7.63], [3.11, 3.96, 1.73], [1.82, 6.33, 6.84], [8.98, 8.99, 0.31], [2.03, 1.14, 4.78], [8.44, 4.14, 4.09], [3.66, 7.27, 9.44], [1.22, 9.99, 9.75], [7.6, 9.6, 5.8], [1.05, 6.57, 0.96], [8.29, 6.29, 6.48], [6.61, 1.06, 8.28], [9.2, 1.8, 6.18]]}}, "density": {"method": "The volume that VASP's r²SCAN+rVV10 gave after the learned potential's quench.", "known_error": "It was 4% from the measured density (root mean square) in 45 oxide glasses and dense films.", "g_per_cm3": 4.03}, "thermal_conductivity": {"method": "Calculated by the harmonic theory of Allen and Feldman, in r²SCAN+rVV10 without spin, by our plane-wave PAW DFT code. That relaxed the cell's atoms again at its volume, to 0.003 eV/Å, and found its force constants by perturbation theory, at 500 eV and Γ. They were interpolated to 4×4×4 wavevectors, with the long-ranged forces of the Born charges. A mode's diffusivity sums its couplings to the others by the heat flux, and we gave that sum's delta function a Gaussian's standard deviation of 1.2 meV, which is four spacings of the lower half of the modes. The modes have Bose–Einstein statistics, and the structure is frozen at every temperature. Anharmonicity, the long free paths of sound waves, any electrons' heat and a film's interfaces are left out.", "known_error": "It usually reads low, and it failed its check on films. For about 55 bulk oxide glasses at room temperature, it gave a median 0.8 of the measured value, and 0.65 to 1.1 for eight in ten. About a quarter of those were measured as diffusivities, which we multiplied by our own heat capacities. For 19 oxide and nitride films the median was 0.8 too, but that range was 0.5 to 1.6, and it predicted the changes between one laboratory's films no better than assuming none. In–Zn and In–Ga–Zn oxides read 0.45 to 0.75, and no oxide of Hf or Zr could be checked. Other temperatures are nearly unchecked, and the cold values can be much lower still, as Si₃N₄'s was at 100 K.", "at_300_k_w_per_m_k": 1.06, "along_x_y_and_z_at_300_k_w_per_m_k": [1.09, 1.05, 1.03], "by_temperature_w_per_m_k": {"100 K": 0.5, "150 K": 0.714, "200 K": 0.866, "250 K": 0.976, "300 K": 1.06, "400 K": 1.16, "500 K": 1.22, "600 K": 1.25}}, "dielectric_response": {"method": "Perturbation theory in r²SCAN+rVV10 by our DFT code, on a shifted 2×2×2 mesh, with the ions' part from the harmonic modes at Γ. One soft mode can dominate that part in a cell.", "known_error": "These weren't themselves checked against measurements. In 356 oxide cells both constants were a median 2% above those of a method in VASP, whose static constant erred by about 25% against measured oxides. That one was 1.6 to 1.8 times too high for five of nine films with much La or Zr, and only 0.4 to 0.6 of the four highest measured constants, those of Nb₂O₅, SrTa₂O₆, LaLuO₃ and a bismuth borate.", "electronic_dielectric_constant": 5.28, "static_dielectric_constant": 32.2, "mean_born_charges_e": {"Nb": 6.49, "O": -2.67, "Ti": 5.41}}, "run_times": ["r²SCAN+rVV10 relaxation, perturbation theory with a field and Allen–Feldman sums in our DFT code (97 atoms): 598 s on 16 vCPUs (AMD EPYC)."]}